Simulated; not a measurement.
{"title": "HF splitting its H–F bond, from starts over ZnF and O, on bare wurtzite ZnO(10-10) (after 1 HF)", "sort": "a cation's further halogenation", "process": "chemical etching, by neutral molecules or atoms in a vacuum, with no ions, light or solvent", "equation": "*ZnF + HF(g) → *ZnF–F + H (on 1 O), where F131 is shared with Zn119", "notation": "A star marks an atom that is bound to the rest of the solid, a dot a dangling bond, and (g) one molecule or atom in the gas. A cation is written with every halogen that touches it, shared ones included, and without its other anions, so that isn't its valence.", "surface": "bare wurtzite ZnO(10-10). The surface had already been through *Zn + *O + HF(g) → *Zn–F + *O–H. Each earlier step gave the lowest such product that a search found, whatever its barrier.", "molecules": ["HF, hydrogen fluoride"], "series": [{"series": "A molecule parts over two of the surface's atoms (the etchant: HF; the proton's relay: none; the earlier steps: 1 × HF on one cation; the atoms to which its halves are drawn: a cation and O)", "what_changes": "the surface and its site", "here": "bare wurtzite ZnO(10-10); Zn and O"}, {"series": "A molecule parts over two of the surface's atoms (the etchant: HF; the proton's relay: none; the surface: bare wurtzite ZnO(10-10); the atoms to which its halves are drawn: Zn and O; the earlier steps' gas: HF)", "what_changes": "the number of earlier steps on that atom", "here": "1"}, {"series": "A molecule parts over two of the surface's atoms (the etchant: HX; the proton's relay: none; the surface: bare wurtzite ZnO(10-10); the earlier steps: 1 × HX on one Zn; the atoms to which its halves are drawn: Zn and O)", "what_changes": "the halogen X", "here": "F"}], "method": {"slab": "The slab was cut from the bulk crystal, with 4 bilayers, of which the lowest 2 are held. Its back is bare and relaxed. For this record DFT relaxed all but the 64 held atoms of the slab's 130 (Zn₆₄HO₆₄F), in a periodic cell of 12.90 by 10.39 Å at 90° (1.34 nm²) that is 25 Å high. The cell's sides and the held atoms' places were set beforehand, with our DFT code, another plane-wave PAW code.", "dft": "Plane-wave PAW DFT in VASP 6.6.1, with a cutoff of 500 eV, the Γ point alone, Gaussian smearing of 0.01 eV and a dipole correction. Each gas is one molecule in a box, at the same cutoff. The PAW datasets are VASP's F_GW_new, H_GW, O_GW_new and Zn_GW, whose projectors are applied in real space on slabs. Structures were converged on r²SCAN+rVV10's own forces, to 0.03 eV/Å unless a doubt says otherwise, by our optimiser, in which a learned potential only chooses the next point. A few later relaxations took BFGS steps instead. Each energy is then a single point from a fresh start, with its total moment held at a whole number. Where a closed shell on a slab had orbitals that polarise easily, or a narrow gap, a start with opposed moments was tried too, and a triplet if that won, if the gap was narrow or, in r²SCAN+rVV10, if one atom had filled and empty levels close together. A molecule with a small gap was tried at other total moments. Other methods began from r²SCAN+rVV10's moments, and on a slab kept an open shell's total. The lowest state is given, and that search can miss a lower one. The values in HSE06-D3(BJ), rev-vdW-DF2 and RPBE are such single points on r²SCAN+rVV10's structures, and not those methods' own minima or saddles. RPBE has no dispersion term, so can put a state that dispersion binds, as it does a large adsorbed molecule, far too high. Short launches in RPBE start each run, seed its spins, and print the charges of r²SCAN+rVV10's orbitals, which they then hold still. Their energies and forces, of which VASP can warn, aren't used. HSE06's exact exchange is on VASP's coarser grid (PRECFOCK = Fast), which by an estimate puts about 1% of such cases off by 0.02 to 0.05 eV, or over 10% of a small value.", "search": "Paths were searched with the potential PET-MAD (PET-MAD-S 1.6, learned from r²SCAN without spin), with D3(BJ) added. From 5 choices of reacting atoms it relaxed 101 poses with the bonds half made, tried to climb from 9 of them to saddles, and drove the bonds from 10 other starts, and found 5 paths, repeats included. The choices were of these sorts: over two bonded atoms; over two atoms that aren't bonded. 5 of the lowest paths were then tried in DFT. The record gives one that runs downhill from the gas if there is one, and otherwise the lowest, preferring those without side reactions. Each saddle has a negative curvature in DFT, and was followed down on both sides. A lower path, or another reaction altogether, may exist. Any barrier between the gas and the path's start wasn't searched for in DFT. Beside those counts, a second search from 29 new starts, with another learned potential, offered DFT two further paths.", "zero_point_terms": "They are harmonic, from the vibrations of 9 atoms at and around the reacting bonds, with all the others held. DFT's are from central differences of 0.03 Å, which soften the turning of an X–H, so that a free H₂'s or HF's reads up to about 200i cm⁻¹. "}, "known_errors": ["This sort of step hasn't been checked against measurements. Where 17 saddles from the same search were set against experiments, mostly for small molecules on silicon and metals, r²SCAN+rVV10's energy from the gas was off by 0.38 eV on average (70% of their mean size), and too low in 16. These checks, and any counts of repeated searches, are from calculations in our DFT code, another code. The quickest 26 of 28 steps that were searched afresh in both codes had the same sort of outcome, though in one a search found only a part of the path. Their r²SCAN+rVV10 barriers and other energies differed by a mean 0.018 eV (under 2%), and by at most 0.05 eV but for two reaction energies (0.13 and 0.28 eV), whose searches probably found different products. The other 2 weren't compared.", "In a random 44 steps with a whole barrier, a harder search from another seed moved that by a mean 0.04 eV (3%), and lowered no highest saddle by over 0.05 eV, but in two it found only a barrier 0.3 or 0.5 eV (5 or 48%) higher. Of eight with a partial or stray path, it lowered one by 1.05 eV (75% of those barriers' mean). Of 11 with no barrier, it gave a saddle in one. ", "Energies are electronic ones, extrapolated to no smearing, with no zero-point, thermal or entropy terms and no spin–orbit coupling. They hold for this slab and coverage, and the slab's size wasn't varied for this case.", "A surface that earlier steps prepared may not be in its lowest form. "], "doubts": ["Some of these results are doubtful; see the notes after them."], "reacting_bonds": {"mechanism_searched": "The molecule's F goes to Zn. Its H is drawn towards O, but may end elsewhere.", "site_and_mechanism": "over two bonded atoms", "bonds_to_form": ["Zn113–F131"], "bonds_to_break": ["F131–H132"], "pairs_that_the_search_drew_together": ["O121–H132"], "bonds_free_to_break_or_stay": ["Zn113–O121"]}, "outcome": "One saddle was found on the path.", "values": [{"quantity": "barrier", "definition": "The energy of the saddle less that of the adsorbed complex. The path itself starts 0.62 eV above the latter, and no barrier between those two was calculated.", "eV": {"r²SCAN+rVV10": 0.67, "HSE06-D3(BJ)": 0.67, "rev-vdW-DF2": 0.66, "RPBE": 0.68}, "agreement": "The slab's 3 methods with dispersion span 0.01 eV, or 1% of r²SCAN+rVV10's value.", "zero_point_term_to_add_eV": {"r²SCAN+rVV10": -0.05}}, {"quantity": "saddle's energy from the gas", "definition": "The energy of the saddle less that of the reactants apart. It's negative where the saddle lies below the gas's level.", "eV": {"r²SCAN+rVV10": -0.5, "HSE06-D3(BJ)": -0.38, "rev-vdW-DF2": -0.34, "RPBE": -0.01}, "agreement": "The slab's 3 methods with dispersion agree on the sign, and span 0.16 eV, or 32% of r²SCAN+rVV10's value.", "zero_point_term_to_add_eV": {"r²SCAN+rVV10": 0.0}}, {"quantity": "reverse barrier", "definition": "The energy of the saddle less that of the path's end.", "eV": {"r²SCAN+rVV10": 0.66, "HSE06-D3(BJ)": 0.6, "rev-vdW-DF2": 0.59, "RPBE": 0.65}, "agreement": "The slab's 3 methods with dispersion span 0.07 eV, or 11% of r²SCAN+rVV10's value.", "zero_point_term_to_add_eV": {"r²SCAN+rVV10": -0.1}}, {"quantity": "adsorption energy", "definition": "The energy of the adsorbed complex less that of the reactants apart. It's negative where the gas binds, before it reacts. Only places near the reacting sites were searched.", "eV": {"r²SCAN+rVV10": -1.18, "HSE06-D3(BJ)": -1.06, "rev-vdW-DF2": -1.0, "RPBE": -0.68}, "agreement": "The slab's 3 methods with dispersion agree on the sign, and span 0.18 eV, or 15% of r²SCAN+rVV10's value. RPBE, without dispersion, has the same sign as r²SCAN+rVV10.", "zero_point_term_to_add_eV": {"r²SCAN+rVV10": 0.06}}, {"quantity": "reaction energy", "definition": "The energy of the path's end less that of the reactants apart. It's negative where the step releases energy. The product is the minimum in which this path ends, and may not be the lowest.", "eV": {"r²SCAN+rVV10": -1.16, "HSE06-D3(BJ)": -0.99, "rev-vdW-DF2": -0.93, "RPBE": -0.66}, "agreement": "The slab's 3 methods with dispersion agree on the sign, and span 0.23 eV, or 20% of r²SCAN+rVV10's value. RPBE, without dispersion, has the same sign as r²SCAN+rVV10.", "zero_point_term_to_add_eV": {"r²SCAN+rVV10": 0.1}}, {"quantity": "reaction energy to the lowest product found", "definition": "The energy of the same bond's splitting, to the lowest product found, which was built from another halogen's product of this step, and relaxed by DFT. No path to that product was calculated. This case's series take this value. Its route or site: over two bonded atoms. In it Zn113 is bonded to F131, O107, O105, F129 and O121; O121 is bonded to H132, Zn99, Zn97 and Zn113; F131 is bonded to Zn113 and Zn119; H132 is bonded to O121. The lowest product also has Zn115–F129 formed, which its energy includes. In the lowest product the surface's protons have also moved (H130 from O122 to O123).", "eV": {"r²SCAN+rVV10": -1.44, "HSE06-D3(BJ)": -1.22, "rev-vdW-DF2": -1.17, "RPBE": -1.03}, "agreement": "The slab's 3 methods with dispersion agree on the sign, and span 0.27 eV, or 19% of r²SCAN+rVV10's value. RPBE, without dispersion, has the same sign as r²SCAN+rVV10."}], "rate_constants": {"about": "log₁₀ of rates in s⁻¹ over one saddle at one site, by harmonic transition-state theory. Each takes its method's energies, and r²SCAN+rVV10's quantum vibrations of the atoms that the zero-point terms cover, with those under 50 cm⁻¹ raised to that. The spread is that of the methods with dispersion. It isn't the whole error, since tunnelling, other paths, anharmonic motion and the other atoms' entropy are left out. None is given where a barrier is too low for the theory, or from a molecule that the method binds by under 3kT. They haven't been checked against measurements, and aren't rates of growth or etching.", "tables": [{"of": "From the gas over the saddle. It's for a free site and an ideal gas at 1 Torr, and holds while adsorbed molecules mostly desorb again. None is given where they would mostly fill the site.", "rates": [{"celsius": 600, "log10_per_second": {"r²SCAN+rVV10": null, "HSE06-D3(BJ)": 4.9, "rev-vdW-DF2": 4.6, "RPBE": 2.7}}]}, {"of": "From the adsorbed complex over the saddle. The molecule can desorb instead, so this doesn't rank gases by how readily they react.", "rates": [{"celsius": 25, "log10_per_second": {"r²SCAN+rVV10": 2.2, "HSE06-D3(BJ)": 2.2, "rev-vdW-DF2": 2.3, "RPBE": 2.1}, "spread_in_decades": 0.1}, {"celsius": 250, "log10_per_second": {"r²SCAN+rVV10": 6.8, "HSE06-D3(BJ)": 6.8, "rev-vdW-DF2": 6.8, "RPBE": 6.7}, "spread_in_decades": 0.0}, {"celsius": 600, "log10_per_second": {"r²SCAN+rVV10": 9.2, "HSE06-D3(BJ)": 9.2, "rev-vdW-DF2": 9.3, "RPBE": 9.2}, "spread_in_decades": 0.1}]}, {"of": "Backwards from the path's end over the saddle.", "rates": [{"celsius": 25, "log10_per_second": {"r²SCAN+rVV10": 3.5, "HSE06-D3(BJ)": 4.4, "rev-vdW-DF2": 4.6, "RPBE": 3.6}, "spread_in_decades": 1.1}, {"celsius": 250, "log10_per_second": {"r²SCAN+rVV10": 7.6, "HSE06-D3(BJ)": 8.1, "rev-vdW-DF2": 8.2, "RPBE": 7.6}, "spread_in_decades": 0.6}, {"celsius": 600, "log10_per_second": {"r²SCAN+rVV10": 9.7, "HSE06-D3(BJ)": 10.0, "rev-vdW-DF2": 10.1, "RPBE": 9.8}, "spread_in_decades": 0.4}]}]}, "states": {"about": "All of these are r²SCAN+rVV10's, unless a key names another method. An atom's number is its place in the cell, and a bonded neighbour is any atom within about 1.3 times the sum of the covalent radii, which at a saddle can be a mere contact. Energies count from the surface before the step, with any arriving gas far away. An imaginary wavenumber is from DFT's curvature along a direction that the optimiser's model gave, so its size is roughly a lower limit. Stiff vibrations are the harmonic ones above 1300 cm⁻¹, of the atoms around the reacting bonds alone. A slab's gap and edges are those of the whole thin slab at its k-points, surface states and underside included, so they aren't the material's own. Where a molecule has no bound empty level, its LUMO is a state of its box. The dipole is the whole cell's, and is positive where its positive end is on top. Bader's charges are from VASP's smooth valence density, in basins that critic2 found, and in tests lay up to 0.23 e from those of our DFT code (about 6% of Si's, and 10% of H's). ", "in_order": [{"state": "the surface before the step", "is": "a minimum", "lengths_Å": {"Zn113–O121": 1.88}, "bonded_neighbours_Å": {"Zn113": "O121 1.88, O107 2.04, O105 2.04, F129 1.90", "O121": "Zn113 1.88, Zn99 1.89, Zn97 1.89"}, "bader_charges_e": {"Zn113": 1.31, "O121": -1.23}, "gap_eV": {"r²SCAN+rVV10": 1.25, "HSE06-D3(BJ)": 2.53}, "band_edges_from_the_vacuum_eV": {"r²SCAN+rVV10": {"highest_filled": -6.16, "lowest_empty": -4.92}, "HSE06-D3(BJ)": {"highest_filled": -6.99, "lowest_empty": -4.46}}, "dipole_e_Å": -0.2}, {"state": "the arriving gas", "is": "a molecule of HF", "lengths_Å": {"F131–H132": 0.92}, "stiff_vibrations_per_cm": [4055], "bonded_neighbours_Å": {"F131": "H132 0.92", "H132": "F131 0.92"}, "bader_charges_e": {"F131": -0.77, "H132": 0.77}, "homo_lumo_gap_eV": {"r²SCAN+rVV10": 9.72, "HSE06-D3(BJ)": 10.73}}, {"state": "the adsorbed complex", "is": "a minimum off the path, the lowest that was found with the gas whole, which may lie at another site", "energy_eV": -1.18, "lengths_Å": {"F131–H132": 1.04, "F131–Zn119": 2.04, "H132–F129": 1.28}, "stiff_vibrations_per_cm": [2043], "bonded_neighbours_Å": {"Zn119": "O127 1.88, O111 1.97, O105 1.98, F131 2.04", "F129": "Zn113 2.00", "F131": "H132 1.04, Zn119 2.04", "H132": "F131 1.04"}, "bader_charges_e": {"Zn119": 1.3, "F129": -0.77, "F131": -0.78, "H132": 0.76, "sum over the atoms from the gas": -0.02}, "gap_eV": {"r²SCAN+rVV10": 1.24, "HSE06-D3(BJ)": 2.51}, "dipole_e_Å": -0.16, "other_bonds_since_the_reactants": "Zn119–F131 formed"}, {"state": "the path's start", "is": "a minimum", "energy_eV": -0.55, "lengths_Å": {"Zn113–F131": 2.56, "F131–H132": 0.98, "O121–H132": 1.54, "Zn113–O121": 1.94}}, {"state": "the saddle", "is": "a saddle", "energy_eV": -0.5, "lengths_Å": {"Zn113–F131": 2.16, "F131–H132": 1.13, "O121–H132": 1.24, "Zn113–O121": 2.06}, "angles_deg": {"H132–F131–Zn113": 69, "O121–Zn113–F131": 66}, "imaginary_wavenumber_per_cm": 243, "stiff_vibrations_per_cm": [1584], "bonded_neighbours_Å": {"Zn113": "F129 1.93, F131 2.16, O105 2.01, O107 2.03, O121 2.06", "O121": "H132 1.24, Zn99 1.91, Zn97 1.93, Zn113 2.06", "F131": "H132 1.13, Zn113 2.16", "H132": "F131 1.13, O121 1.24"}, "bader_charges_e": {"Zn113": 1.36, "O121": -1.29, "F131": -0.77, "H132": 0.68, "sum over the atoms from the gas": -0.09}, "gap_eV": {"r²SCAN+rVV10": 1.26, "HSE06-D3(BJ)": 2.55}, "dipole_e_Å": -0.44}, {"state": "the path's end", "is": "a minimum", "energy_eV": -1.16, "lengths_Å": {"Zn113–F131": 2.05, "F131–H132": 2.82, "O121–H132": 0.97, "Zn113–O121": 2.1}, "stiff_vibrations_per_cm": [3746], "bonded_neighbours_Å": {"Zn113": "F129 1.93, F131 2.05, O105 1.99, O121 2.10, O107 2.12", "O121": "H132 0.97, Zn99 2.02, Zn97 2.04, Zn113 2.10", "F131": "Zn119 1.94, Zn113 2.05", "H132": "O121 0.97"}, "bader_charges_e": {"Zn113": 1.38, "O121": -1.29, "F131": -0.76, "H132": 0.65, "sum over the atoms from the gas": -0.1}, "gap_eV": {"r²SCAN+rVV10": 1.26, "HSE06-D3(BJ)": 2.54}, "dipole_e_Å": -0.29, "other_bonds_since_the_reactants": "Zn119–F131 formed"}]}, "structures": {"about": "Positions in Å of the reacting groups and the atoms that hold them, with the vacuum along +z. The minima and saddles are r²SCAN+rVV10's. The slab is periodic in its plane, so two bonded atoms may be printed a cell apart.", "the path's start": "Zn97 0.02 5.13 14.44; Zn99 3.20 5.11 14.53; O105 0.03 1.97 14.39; O107 3.22 1.98 14.34; Zn113 1.63 2.57 15.45; Zn119 -1.55 2.80 15.09; O121 1.59 4.50 15.36; F129 1.84 1.21 16.77; F131 0.36 3.73 17.34; H132 0.87 4.27 16.70", "the saddle": "Zn97 -0.02 5.14 14.41; Zn99 3.23 5.11 14.52; O105 0.03 1.95 14.40; O107 3.20 1.98 14.37; Zn113 1.60 2.49 15.53; Zn119 -1.53 2.79 15.12; O121 1.58 4.54 15.31; F129 1.96 1.08 16.79; F131 0.57 3.54 17.10; H132 1.07 4.26 16.40", "the path's end": "Zn97 -0.07 5.10 14.39; Zn99 3.27 5.12 14.45; O105 0.04 1.95 14.28; O107 3.15 2.04 14.37; Zn113 1.46 2.39 15.60; Zn119 -1.47 2.72 15.38; O121 1.60 4.47 15.38; F129 2.25 1.11 16.81; F131 -0.17 2.57 16.82; H132 1.51 4.77 16.30"}, "notes_on_the_results": {"doubts": ["The path's start lies 0.62 eV above the adsorbed complex. No path up to it was converged, so a higher saddle may lie there.", "Another proposed path, which might be lower, came to nothing in DFT. A fragment took another site first.", "One of the potential's lowest adsorbed complexes reacted as DFT relaxed it, by this step or another, so there may be a way with no barrier."]}, "run_times": ["search for the lowest product with the learned potential PET-MAD and D3(BJ), 2 runs (130 to 132 atoms): 231 to 360 s each on 16 vCPUs (AMD EPYC).", "r²SCAN+rVV10 relaxation in VASP, with the learned potential PET-MAD choosing the steps, 8 runs (128 to 132 atoms): 632 to 3,605 s each on 32 vCPUs (AMD EPYC, Intel Xeon).", "r²SCAN+rVV10 single point in VASP, after a rough start in RPBE, 12 runs (128 to 132 atoms): 534 to 1,082 s each on 32 vCPUs (AMD EPYC, Intel Xeon).", "r²SCAN+rVV10 relaxation of a molecule in VASP, with the learned potential PET-MAD choosing the steps (2 atoms): 112 s on 8 vCPUs (AMD EPYC).", "r²SCAN+rVV10 single point of a molecule in VASP, after a rough start in RPBE (2 atoms): 94 s on 8 vCPUs (AMD EPYC).", "relaxations with the learned potential PET-MAD and D3(BJ) (130 atoms): 94 s on 8 vCPUs (Intel Xeon).", "search for the step's paths with the learned potential PET-MAD and D3(BJ) (132 atoms): 3,062 s on 16 vCPUs (AMD EPYC).", "starts for a second search with the learned potential PET-MAD and D3(BJ) (132 atoms): 133 s on 8 vCPUs (Intel Xeon).", "searches for saddles and their ends with a learned potential, and not DFT (132 atoms): 59 s on one shared H100.", "single points on a second search's paths with the learned potential PET-MAD and D3(BJ) (132 atoms): 109 s on 4 vCPUs (AMD EPYC).", "r²SCAN+rVV10 search for saddles and their ends in VASP, with the learned potential PET-MAD choosing the steps (132 atoms): 10,771 s on 32 vCPUs (AMD EPYC).", "r²SCAN+rVV10 relaxation in VASP, by BFGS steps (132 atoms): 4,878 s on 32 vCPUs (Intel Xeon).", "rev-vdW-DF2 single point in VASP, after a rough start in RPBE, 5 runs (130 to 132 atoms): 708 to 1,146 s each on 16 vCPUs (AMD EPYC, Intel Xeon).", "RPBE single point in VASP, after a rough start in RPBE, 5 runs (130 to 132 atoms): 616 to 1,126 s each on 16 vCPUs (AMD EPYC, Intel Xeon).", "HSE06-D3(BJ) single point in VASP, after a rough start in RPBE, 5 runs (130 to 132 atoms): 1,407 to 2,384 s each on 32 vCPUs (AMD EPYC, Intel Xeon).", "rev-vdW-DF2 single point of a molecule in VASP, after a rough start in RPBE (2 atoms): 34 s on 8 vCPUs (AMD EPYC).", "RPBE single point of a molecule in VASP, after a rough start in RPBE (2 atoms): 20 s on 8 vCPUs (AMD EPYC).", "HSE06-D3(BJ) single point of a molecule in VASP, after a rough start in RPBE (2 atoms): 30 s on 8 vCPUs (AMD EPYC).", "r²SCAN+rVV10 force constants by finite differences in VASP, 4 runs (130 to 132 atoms): 7,479 to 10,471 s each on 32 vCPUs (AMD EPYC, Intel Xeon).", "r²SCAN+rVV10 force constants by finite differences in VASP (2 atoms): 263 s on 8 vCPUs (AMD EPYC)."]}